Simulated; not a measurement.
{"formula": "Sm2BiO2", "space_group": "I4/mmm", "property": "surface energy and work function", "of": {"face": "(1 0 3)", "termination": "O, with Sm2Bi at 0.75 Å beneath it as cut"}, "method": {"name": "r²SCAN on a slab", "program": "our DFT code", "known_error": "In our r²SCAN tests, work functions were 0.2 eV too low on average and up to 0.7 (37 faces of 16 crystals), and five elements' mean surface energies within 21% of measurement; compounds' are untested."}, "notes": ["The surface stress is rough: in our test on one face of a metal, it went from 0.8 to 1.9 N/m with the mesh and the thickness.", "The cut breaks 11.1 Sm–Bi (3.61 Å), 5.6 Sm–O (2.29 Å) and 5.6 Sm–Sm (3.62 Å) bonds per nm², for the two new faces together.", "The slab is bare and stoichiometric. A learned potential (PET-OMat) chose its cut and starting positions, from which r²SCAN relaxed it. A reconstruction may have been missed, and no other thickness was tried.", "The values leave out spin–orbit coupling.", "The remaining notes are on the crystal's structure and ground state.", "Sm is calculated as trivalent, with its 4f electrons held in the core, so their moment and levels are left out. Its PAW file is pslibrary's, regenerated with an added f projector that was set by agreement with VASP.", "The ground state's values with spin–orbit coupling are our DFT code's without it, plus the changes that VASP finds in r²SCAN, since our DFT code can't add it with our PAW files that hold 4f electrons in the core."], "caution": "Some of these results are doubtful; see the notes after them.", "values": {"surface_energy_J_per_m2": 0.82, "work_function_eV": 3.53, "tensile_surface_stress_averaged_over_directions_N_per_m": 1.7, "outer_atoms_move_out_from_slab_middle_A": {"O": 0.01}}, "structure": {"cell": {"a": 3.95, "c": 13.775}, "sites": [["Sm", "4e", 0, 0, 0.3337], ["Bi", "2a", 0, 0, 0], ["O", "4d", 0, 0.5, 0.25]], "relaxed_in": "r²SCAN", "starting_structure": "a calculated one from the Materials Project", "slab": {"atoms": 25, "thickness_A": 15.0, "surface_cell": {"a": 3.95, "b": 9.3, "gamma": 102.3}}}, "ground_state": {"method": "r²SCAN", "program": "our DFT code", "energy_above_hull_meV_per_atom": 0, "magnetic_order_without_4f_moments": "none"}, "notes_on_the_results": {"notes": ["The final run, on a finer mesh than the relaxation's, leaves forces of up to 0.10 eV/Å, so the moves are rough."]}, "run_times": {"this_property": ["The learned potential PET-OMat, first guess at the structure, which DFT may not use (5 atoms): 10 s on 4 vCPUs (AMD EPYC).", "The learned potential PET-OMat, screening and relaxations of candidate slabs, 3 runs (at most 112 atoms): from 32 s (1 face) to 3.3 min (12 faces) on 16 vCPUs (AMD EPYC), summing to 4.4 min.", "Our DFT code, r²SCAN relaxation in a fixed cell (25 atoms, 40 k-points, cell with vacuum, 6 steps): 4.9 min on 4 vCPUs (Intel Xeon Platinum 8488C).", "Our DFT code, r²SCAN relaxation in a fixed cell, 3 runs (cell with vacuum, 5 steps): from 12 s (20 atoms, 50 k-points) to 60 s (40 atoms, 25 k-points) on 16 vCPUs, summing to 1.7 min.", "Our DFT code, r²SCAN single point, 5 runs: from 94 s (5 atoms, 1,848 k-points) to 4.8 min (25 atoms, 84 k-points, cell with vacuum) on 4 vCPUs (Intel Xeon), summing to 13 min.", "Our DFT code, r²SCAN single point, 2 runs (cell with vacuum): 47 s (20 atoms, 98 k-points) and 78 s (40 atoms, 56 k-points) on 16 vCPUs (Intel Xeon).", "Together these used 3.4 vCPU-hours.", "These runs were for 4 cuts of its faces together."]}}